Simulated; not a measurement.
{"formula": "NdFe4B4", "space_group": "P4_2/n", "property": "electric field gradients and quadrupole couplings", "method": {"name": "r²SCAN", "program": "our DFT code", "known_error": "In our tests on 74 crystals, none a known magnet or with a U, 83 quadrupole couplings lay typically 10% from the measured ones, but small ones can be far off, and in four salts with nearly degenerate d orbitals Fe's Mössbauer splittings were mostly 1.6 to 3 times too large."}, "notes": ["The gradients are for atoms at rest. Vzz is the tensor's principal value of largest size. A coupling is the size of eQVzz/h, for the isotope's tabulated quadrupole moment Q (Stone, IAEA, INDC(NDS)-0833, 2021).", "The gradients are those of the magnetic state, whose order, uneven filling of the orbitals or slight distortion can give a site a gradient or an asymmetry that the structure's symmetry forbids. Where it makes a site's atoms differ, the largest is given. An NQR line leaves out the hyperfine field of that order, which would split it.", "In our tests on five metals of lanthanides with 4f in the core, each relaxed in both codes, our DFT code's and VASP's gradients at atoms other than the lanthanide and Pt differed by up to a quarter, and small ones and their asymmetries by more.", "Any hyperfine field from the 4f moments of Nd is left out.", "The remaining notes are on the crystal's structure and ground state.", "Nd is calculated as trivalent, with its 4f electrons held in the core, so their moment and levels are left out. Its PAW file is pslibrary's, regenerated with an added f projector that was set by agreement with VASP.", "r²SCAN puts the magnetic metals Cr, Fe and Co too low in energy beside many of their compounds, so one that has been made can seem unstable, most of all where that element is among its competing phases.", "r²SCAN can give a metal moments that are too large, or that the real one lacks, and can choose the wrong order."], "caution": "Some of these results are doubtful; see the notes after them.", "values": {"sites": {"Nd": {"Vzz_1e21_V_per_m2": null}, "Fe": {"Vzz_1e21_V_per_m2": -5.76, "asymmetry": 0.61}, "B": {"Vzz_1e21_V_per_m2": 1.16, "asymmetry": 0.25, "Vzz_axis": "at right angles to c", "isotope": "11B", "quadrupole_coupling_size_MHz": 1.14, "highest_NQR_line_MHz": 0.574}}}, "structure": {"origin_choice": 2, "cell": {"a": 7.112, "c": 3.865}, "sites": [["Nd", "2a", 0.25, 0.25, 0.25], ["Fe", "8g", 0.1154, 0.6332, 0.1352], ["B", "8g", 0.0508, 0.9175, 0.1392]], "relaxed_in": "r²SCAN", "starting_structure": "a calculated one from the Materials Project"}, "ground_state": {"method": "r²SCAN", "program": "our DFT code", "energy_above_hull_meV_per_atom": 87, "magnetic_order_without_4f_moments": "antiferromagnetic"}, "notes_on_the_results": {"notes": ["In 10²¹ V/m², Vzz comes out as +24.8 (asymmetry 0.00) at Nd. That isn't given as a value, since the 4f electrons are frozen as a round shell, which leaves out their own gradient.", "By Löwdin's projections, B's p orbital along the axis of Vzz holds 0.85 electrons, and the two across it 0.96 each on average. These counts move charge from anions to cations, so they compare only between sites with like neighbours, and to about 0.03 electron. In our tests an imbalance of under 0.2 electron followed the gradient poorly.", "At Fe, a coarser mesh of k-points may change the gradient by up to a quarter, or by 0.04 × 10²¹ V/m² where it is small.", "The remaining notes are on the crystal's structure and ground state.", "Such an estimate is often off by about 30 meV per atom. The estimate rests on a structure that a learned potential relaxed, and DFT didn't."]}, "run_times": {"this_property": ["Our DFT code, r²SCAN single point with electric field gradients, 2 runs (36 atoms, spin-polarised): 47 s (160 k-points) and 52 s (256 k-points) on 16 vCPUs (AMD EPYC).", "Our DFT code, r²SCAN single point (36 atoms, 256 k-points, spin-polarised): 73 s on 16 vCPUs (AMD EPYC).", "Together these used 46 vCPU-minutes."]}}